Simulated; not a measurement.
{"formula": "KCdSb", "space_group": "P4/nmm", "property": "doping limits", "method": {"name": "r²SCAN+rVV10 supercells of the charged native defects, at one k-point, corrected for their size, and set against HSE06's band edges", "program": "VASP 6.6.1, with our DFT code for the band edges and the permittivity, and pydefect 0.10.1 for the correction", "known_error": "Where two crystals' limits differed by 0.75 eV or more, the one with the lower value had reached the higher measured carrier density in 26 of 26 p-type pairs, mostly against three oxides, and 36 of 47 n-type ones, and in wide gaps the limits can be too hopeful by 0.7 eV or more."}, "notes": ["A limit is the Fermi level at which the first of these native defects costs nothing, and says nothing of whether a dopant dissolves or is shallow.", "The remaining notes are on the crystal's structure and ground state.", "A real form can lie above another if it is made at high pressure or temperature. DFT can also misrank two forms, as r²SCAN puts rutile above anatase, and hcp Co above bcc."], "caution": "The crystal's structure or ground state is in some doubt; see the notes after the results.", "values": {"host_band_gap_eV": 0.37, "p_type_limit_above_valence_band_eV": -0.85, "n_type_limit_below_conduction_band_eV": -0.56, "growth_for_these_limits": "the best for each doping"}, "structure": {"origin_choice": 2, "cell": {"a": 4.786, "c": 8.218}, "sites": [["K", "2c", 0.25, 0.25, 0.3431], ["Cd", "2a", 0.75, 0.25, 0], ["Sb", "2c", 0.25, 0.25, 0.7877]], "relaxed_in": "r²SCAN+rVV10", "starting_structure": "a calculated one from the Materials Project"}, "ground_state": {"method": "r²SCAN+rVV10", "program": "our DFT code", "energy_above_hull_meV_per_atom": 6, "magnetic_order": "none"}, "notes_on_the_results": {"notes": ["The limits are from vacancies of K, Cd and Sb; interstitial K, Cd and Sb; the antisites Sb on K, Sb on Cd, K on Sb, Cd on Sb, Cd on K and K on Cd. Net charges are in brackets, with any spin. With its electrons paired, each is taken at its usual charges, or, if it has none, at growing charges of both signs, up to one that is too great for it, and beyond 4 only as far as its ions' full charges lead. Unpaired electrons are tried where one of those states has a level for them. A listed state needn't be the defect's stable one anywhere in the gap, and at a high charge may include carriers that the host traps beside it. The supercell has 48 atoms, and its images lie 12.6 Å apart. There, at one mean-value k-point, away from Γ, VASP relaxed 81 defect structures with PBEsol, and then, with r²SCAN+rVV10, each defect's best at each charge that it held. A relaxation stops, often at its first step in the second functional, once it is predicted to gain under 4 meV more in the first or 8 meV in the second, and that gain is counted. One that runs out of steps may have up to 50 meV left. The size correction (after Kumagai and Oba) uses a static permittivity of 9.7 to 19.0 by axis, from our DFT code's perturbation theory with r²SCAN. That functional gives this crystal a direct gap of only 0.08 eV, so the permittivity is a rough one, from a coarse k-mesh that avoids the points of high symmetry.", "Aligned by the mean electrostatic potential, HSE06's valence-band top lies 0.12 eV below r²SCAN+rVV10's, and its conduction-band bottom 0.22 eV above r²SCAN+rVV10's, whose gap is 0.04 eV with the supercell's settings. Since its bands meet or nearly do, r²SCAN+rVV10's edges needn't be the same states as HSE06's, so whatever rests on them is rough. Spin–orbit coupling is left out, and may narrow that gap by up to a few tenths of an eV. The chemical potentials are bounded by the crystal's competing phases, calculated in our DFT code with r²SCAN+rVV10 at 0 K. Any lower form of its own formula is ignored.", "p-type limit: −0.85 eV, counted from the valence-band top into the gap, and so inside the band. Only with the Fermi level there would the Sb vacancy (3+), Sb on Cd (3+) and Cd on K (+) cost nothing. This is in the growth that favours p-type doping most, with chemical potentials, counted from the elements at 0 K, of −1.21 eV for K, −0.08 eV for Cd and −0.26 eV for Sb.", "In that growth, with the Fermi level at the valence-band top, the formation energies, in the order in which the donors would pin it, are 2.56 eV for the Sb vacancy (3+), 2.56 eV for Sb on Cd (3+), 0.85 eV for Cd on K (+), 2.59 eV for Cd on Sb (3+), 1.88 eV for interstitial Cd (2+), 2.21 eV for the Sb vacancy (2+, spin 1/2), 2.21 eV for Sb on K (2+), 3.40 eV for interstitial Sb (3+), 2.28 eV for Cd on Sb (2+, spin 1/2), 4.71 eV for K on Sb (4+), 2.59 eV for interstitial Sb (2+, spin 1/2), 4.18 eV for K on Sb (3+, spin 1/2), 1.47 eV for Sb on Cd (+), 1.61 eV for Sb on K (+, spin 1/2), 1.67 eV for interstitial K (+), 3.45 eV for K on Sb (2+), 1.76 eV for the Sb vacancy (+), 1.83 eV for interstitial Cd (+, spin 1/2), 1.91 eV for Cd on Sb (+), 2.24 eV for interstitial Sb (+) and 3.68 eV for K on Sb (+, spin 1/2). Where a defect costs more at a greater charge, by these energies it never takes that charge with the Fermi level in the gap. Around the Sb vacancy (3+), its 4 nearest Cd (at first 2.96 Å away) move about 0.35 Å outwards, and its 4 nearest K (at first 3.55 Å away) move about 0.05 Å outwards.", "n-type limit: −0.56 eV, counted from the conduction-band bottom into the gap, and so inside the band. Only with the Fermi level there would the K vacancy (−) and the Cd vacancy (2−) cost nothing. This is in the growth that favours n-type doping most, with chemical potentials, counted from the elements at 0 K, of −1.09 eV for K, 0.00 eV for Cd and −0.45 eV for Sb, in equilibrium with solid KCd₁₃ from the Materials Project.", "In that growth, with the Fermi level at the conduction-band bottom, the formation energies, in the order in which the acceptors would pin it, are 0.56 eV for the K vacancy (−), 1.13 eV for the Cd vacancy (2−), 3.20 eV for Cd on Sb (3−), 2.41 eV for Sb on K (2−), 2.53 eV for Cd on Sb (2−, spin 1/2), 3.89 eV for the Sb vacancy (3−), 1.54 eV for K on Cd (−), 1.99 eV for Sb on K (−, spin 1/2), 2.10 eV for Cd on Sb (−, spin 1), 4.75 eV for K on Sb (2−), 2.49 eV for the Sb vacancy (−) and 2.90 eV for interstitial Sb (−). Where a defect costs more at a greater charge, by these energies it never takes that charge with the Fermi level in the gap. Around the K vacancy (−), its 5 nearest Sb (at first 3.55 to 3.65 Å away) move by under 0.05 Å on average, its 4 nearest Cd (at first 3.70 Å away) move about 0.05 Å inwards, and its 4 nearest K (at first 4.26 Å away) move about 0.1 Å inwards.", "Sb on K (4+), Sb on K (3+), Sb on Cd (2+), Cd on Sb (5+) and Cd on Sb (4+) are left out, since each doesn't hold that charge here, and takes electrons from the valence band or from distant atoms. The Sb vacancy (2−), interstitial Sb (3−), interstitial Sb (2−), Sb on K (4−), Sb on K (3−), K on Sb (4−), K on Sb (−) and K on Sb (3−) are left out, since each doesn't hold that charge here, and gives electrons to the conduction band or to distant atoms. Whether a defect holds a charge was tested only in PBEsol or r²SCAN, so a state that is left out might be held with the Fermi level between r²SCAN's band edge and HSE06's. Both limits lie beyond r²SCAN's own band edges, so such a state could pin the Fermi level sooner. A hole or an electron in a wide orbital that is made of a band's own states is taken to move with that band's edge from r²SCAN to HSE06. The formation energies above include that change, which is 0.12 eV for the Sb vacancy (2+, spin 1/2), 0.24 eV for Sb on K (2+), 0.24 eV for Sb on Cd (3+), 0.12 eV for K on Sb (3+, spin 1/2) and 0.12 eV for Cd on Sb (2+, spin 1/2). Far inside a band, a charge state that wasn't calculated can form first. So may one that the defect doesn't hold at the band's edge. Such a limit can therefore be too hopeful, by up to about 1 eV.", "The remaining notes are on the crystal's structure and ground state.", "The crystal lies 6 meV per atom above another structure of this formula, one built by analogy with a form of NaCdSb, in space group Pnma.", "In r²SCAN+rVV10, a gap as narrow as this crystal's is often half the real one, or less."]}, "run_times": {"this_property": ["Our DFT code, r²SCAN single point, 2 runs (6 atoms): 9 s (75 k-points) and 17 s (486 k-points) on 4 vCPUs.", "Our DFT code, r²SCAN single point with band energies, 4 runs (6 atoms, 256 k-points): from 11 s (bands at 4 k-points) to 20 s (bands at 126 k-points) on 4 vCPUs (AMD EPYC), summing to 58 s.", "Our DFT code, HSE06 single point with band energies, 6 runs (6 atoms, 72 k-points): from 50 s (bands at 3 k-points) to 77 s (bands at 6 k-points) on 16 vCPUs (AMD EPYC), summing to 6.1 min.", "Our DFT code, r²SCAN single point with band energies (6 atoms, 108 k-points, bands at 4 k-points): 6 s on 4 vCPUs (AMD EPYC).", "Our DFT code, r²SCAN DFPT permittivity and Born charges with their ground state (6 atoms, 75 k-points): 4.0 min on 4 vCPUs (AMD EPYC).", "Our DFT code, r²SCAN DFPT Γ-point phonons with their ground state (6 atoms, 75 k-points): 8.1 min on 4 vCPUs (AMD EPYC).", "pydefect, finite-size charge corrections, 115 runs: 1 to 3 s each on 4 vCPUs, summing to 4.0 min.", "Its runs, timed or not, include those on the perfect crystal, and any on an element, but not those behind its hull of competing phases."]}}